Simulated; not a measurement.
{"formula": "TlMgMnCl6", "space_group": "P-3", "property": "band gap", "method": {"name": "HSE06, without phonons or spin–orbit coupling, but for the values that name the coupling", "program": "dft", "known_error": "In our tests on 44 magnetic insulators of 3d metals, HSE06 missed the measured gap, mostly an edge of absorption, by 0.7 eV on average, and was usually too wide."}, "notes": ["HSE06's band edges were sought on its k-mesh, at points where the ground state's bands lie at or near their edges, and where its own levels pointed to a narrower gap. So a place that symmetry doesn't fix is usually taken from those bands, and is only rough.", "That is with the moments along c, and is only an estimate, since a magnet's band edges may be other states in the two methods.", "Coordinates of k are in the reciprocal axes of the conventional cell.", "The remaining notes are on the crystal's structure and ground state.", "r²SCAN+U+rVV10 can choose the wrong magnetic order, or give one to a crystal that really has none."], "caution": "The crystal's structure or ground state is in some doubt; see the notes after the results.", "structure": {"cell": {"a": 6.453, "c": 12.683}, "sites": [["Tl", "1a", 0, 0, 0], ["Tl", "1b", 0, 0, 0.5], ["Mg", "2d", "1/3", "2/3", 0.2349], ["Mn", "2d", "1/3", "2/3", 0.7632], ["Cl", "6g", 0.0017, 0.344, 0.1145], ["Cl", "6g", 0.0036, 0.6373, 0.3361]], "relaxed_in": "r²SCAN+U+rVV10 (U = 1.7 eV on Mn)", "starting_structure": "a calculated one from the Alexandria database"}, "values": {"band_gap_eV": 1.56, "gap_type": "indirect", "valence_top_at": "near k = (0.41, −0.37, 0.17)", "conduction_bottom_at": "A", "least_direct_gap_eV": 1.76, "least_direct_gap_at": "A", "band_gap_with_spin_orbit_eV": 1.57, "sizes_of_the_largest_moments_within_atomic_spheres_μB": {"Mn": 4.41}}, "ground_state": {"method": "r²SCAN+U+rVV10", "program": "dft", "energy_above_hull_meV_per_atom": 47, "band_gap_eV": 0.99, "band_gap_with_spin_orbit_eV": 1.0, "magnetic_order": "antiferromagnetic"}, "notes_on_the_results": {"notes": ["The gap with spin–orbit coupling is HSE06's, plus the 0.01 eV that the coupling adds to the gap in r²SCAN+U+rVV10 on this structure.", "The remaining notes are on the crystal's structure and ground state.", "The crystal's relaxation began in space group P-31c with 18 atoms in the primitive cell, and didn't keep that symmetry.", "Against the structure on which the magnetic orders were first compared, the lowest one's relaxation strains the crystal by up to 3.7% and shifts atoms by up to 0.36 Å."]}, "run_times": {"this_property": ["HSE06 single point with band energies (18 atoms, 32 k-points, bands at 3 k-points, spin-polarised): 65 s on 16 vCPUs (AMD EPYC)."]}}